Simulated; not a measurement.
{"reaction": "Ba(OiPr)2 → Ba(OiPr) + OiPr", "what": "Loss of OiPr from diisopropoxobarium as a radical, in the gas", "ligands": {"OiPr": "isopropoxo"}, "about": "Each species is calculated as one uncharged molecule in vacuum, in its lowest form found, whatever its form in a real solid, liquid or vapour. Molecules are chosen to fill series, and some have never been made.", "series": ["Loss of OiPr from M(OiPr)2 as a radical, in the gas", "Loss of X from BaX2 as a radical, in the gas"], "method": {"program": "The DFT code, in Gaussian basis sets, with all electrons and scalar relativity (X2C).", "structures": "Shapes, conformers and spins were searched with the learned potential OrbMol-v2. The lowest few of each spin were then relaxed in PBE0-D3(BJ), which also gave the harmonic vibrations. That used x2c-TZVPPall on C and H, and the energies' basis on other atoms.", "energies": "Single points on those structures, each with a search for lower electronic states, in x2c-TZVPPall (quadruple zeta from K on) with added diffuse functions, and with no counterpoise correction. Open shells are unrestricted, and so is a singlet where that lowers it. Each species has the spin that is lowest in ωB97M-V, which is the main method. ωB97M(2) is a double hybrid.", "CCSD(T)": "On restricted Hartree–Fock orbitals, in x2c-TZVPPall, plus MP2's change on going to x2c-QZVPPall with added diffuse functions. Hf to Hg instead have cc-pwCVTZ-PP and cc-pwCVQZ-PP, with core potentials. The valence is correlated, with any shells just under it, and the rest is frozen. It isn't extrapolated to a complete basis.", "thermal_terms": "An ideal gas at 1 bar, of rigid rotors with PBE0-D3(BJ)'s unscaled harmonic vibrations. The entropy of modes under about 100 cm⁻¹ is damped by Grimme's formula. Only one conformer counts, so entropies and free energies of floppy molecules are rough. All the methods share these terms, and the spin–orbit shift.", "charges_and_bond_orders": "Intrinsic charges and spin populations come from the DFT code's own form of intrinsic atomic orbitals, and bond orders are Wiberg–Mayer indices in similar orbitals.", "spin_orbit_coupling": "Its shift is that of self-consistent two-component PBE0, in a triple-zeta basis with spin–orbit core potentials on heavy atoms. A light degenerate radical has its first-order lowering instead, and a free F, Cl or Br atom has its hydride's shift plus that lowering (an atom's from the DFT code's built-in PBE atom)."}, "check_against_measurements": "This reaction counts as unchecked, as the check had too few cases like it. On 36 measured main-group bond enthalpies (nearly all to H, halogens or alkyls, and none of them to Ga or In), ωB97M-V is off by a mean of 10 kJ/mol (3.1%), and passes the marks that were set beforehand.", "check_of_the_search": "Of 139 random reactions that were searched again, with 2.5 times the effort and other random starts, 0 of 263 species and 2 of 32 saddles came out over 4 kJ/mol lower. The largest fall in a barrier was 41 kJ/mol (13%). The reaction enthalpies moved by a mean of 0.1 kJ/mol (0.04%). That leaves out 1 whose repeat hadn't ended.", "products_less_reactants": {"enthalpy_at_298_K_kJ_per_mol": {"ωB97M-V": 397.1, "PBE0-D3(BJ)": 372.9, "r²SCAN-D4": 376.6, "ωB97M(2)": 386.9, "CCSD(T)": 391.6}, "agreement": "The 5 values agree on its sign. They span 24 kJ/mol, or 6% of ωB97M-V's.", "its_parts_kJ_per_mol": {"ωB97M-V electronic energy": 403.4, "spin–orbit shift": 0.2, "PBE0-D3(BJ) zero-point energy": -4.7, "heating to 298 K": -1.8}, "PBE0-D3(BJ)_entropy_at_298_K_J_per_mol_K": 156, "ωB97M-V_Gibbs_energy_at_1_bar_kJ_per_mol": {"298 K": 351, "500 K": 315, "700 K": 280}, "D3(BJ)_dispersion's_part_of_PBE0's_value_kJ_per_mol": 5.3}, "the_broken_bond_in_PBE0-D3(BJ)": {"ligand": "OiPr", "distances_Å": {"Ba–O": 2.253}, "bond_order": 0.33, "relaxed_force_constant_N_per_m": 175, "ligand's_intrinsic_charge_e": -0.97, "ligand's_Bader_charge_e": -0.79, "electronic_energy_to_part_the_unrelaxed_fragments_kJ_per_mol": 388, "their_relaxation_afterwards_kJ_per_mol": {"the rest": -5, "the ligand": -6}}, "ceilings_on_the_rate": {"method": "A rough ceiling, as no path was searched: the equilibrium constant, times the rate at which the two products would rejoin if every collision of hard spheres 5 Å across did so, and at most kT/h. A barrier to rejoining, a change of spin or the need to line up makes the real rate lower, perhaps by powers of ten. It's the forward rate alone, in the high-pressure limit, so a small molecule at a reactor's pressure can be far slower, and a surface far faster. The rates aren't checked against measurements, and an error of 10 kJ/mol changes one 8-fold at 300 °C. The methods share their entropies, whose error can be tenfold too, and isn't in the spread.", "200 °C": {"log10_of_the_rate_per_s": {"ωB97M-V": -25.6, "PBE0-D3(BJ)": -22.9, "r²SCAN-D4": -23.3, "ωB97M(2)": -24.5, "CCSD(T)": -25.0}, "spread_across_methods_in_powers_of_ten": 2.7, "in_ωB97M-V": {"set_by": "the products' parting", "ΔH_kJ_per_mol": 395, "log10_of_the_prefactor_of_exp(−ΔH/RT)_per_s": 18.0}}, "300 °C": {"log10_of_the_rate_per_s": {"ωB97M-V": -17.9, "PBE0-D3(BJ)": -15.6, "r²SCAN-D4": -16.0, "ωB97M(2)": -16.9, "CCSD(T)": -17.4}, "spread_across_methods_in_powers_of_ten": 2.2, "in_ωB97M-V": {"set_by": "the products' parting", "ΔH_kJ_per_mol": 394, "log10_of_the_prefactor_of_exp(−ΔH/RT)_per_s": 18.0}}, "400 °C": {"log10_of_the_rate_per_s": {"ωB97M-V": -12.4, "PBE0-D3(BJ)": -10.5, "r²SCAN-D4": -10.8, "ωB97M(2)": -11.6, "CCSD(T)": -12.0}, "spread_across_methods_in_powers_of_ten": 1.9, "in_ωB97M-V": {"set_by": "the products' parting", "ΔH_kJ_per_mol": 392, "log10_of_the_prefactor_of_exp(−ΔH/RT)_per_s": 18.0}}}, "species": [{"species": "Ba(OiPr)2", "name": "diisopropoxobarium", "formula": "C6H14BaO2", "spin": "singlet", "starts_relaxed": {"by the learned potential": 32, "by DFT, until clearly higher": 3}, "in_PBE0-D3(BJ)": {"bonds_to_the_centre": [{"ligand": "OiPr", "count": 2, "distances_Å": {"Ba–O": 2.253}, "bond_order": 0.33, "relaxed_force_constant_N_per_m": 175, "ligand's_intrinsic_charge_e": -0.97}], "angles_degrees": {"O–Ba–O": [118]}, "centre's_charge_e": {"intrinsic": 1.94, "Bader": 1.58}, "dipole_moment_D": 5.69, "highest_filled_level_eV": -6.2, "orbital_gap_eV": 5.06, "zero_point_energy_kJ_per_mol": 506.6, "entropy_at_298_K_J_per_mol_K": 505, "strongest_harmonic_infrared_bands_[cm⁻¹,km/mol]": [[1018, 228], [1192, 300], [1211, 208], [2916, 218], [3112, 161]], "atoms_Å": "Ba 0.000 0.000 0.000; C -0.612 0.499 4.125; C -0.165 1.635 3.214; C -1.151 2.794 3.272; O -0.006 1.192 1.912; H -1.582 0.117 3.793; H 0.105 -0.323 4.085; H -0.707 0.823 5.165; H 0.802 2.007 3.600; H -0.819 3.604 2.620; H -1.256 3.188 4.287; H -2.135 2.461 2.929; C -0.502 -3.752 1.879; C -1.141 -3.375 0.548; C -2.659 -3.365 0.663; O -0.674 -2.147 0.110; H -0.835 -4.734 2.226; H -0.764 -3.010 2.639; H 0.585 -3.773 1.783; H -0.870 -4.157 -0.184; H -2.970 -2.624 1.406; H -3.050 -4.340 0.967; H -3.108 -3.098 -0.295"}}, {"species": "Ba(OiPr)", "name": "isopropoxobarium", "formula": "C3H7BaO", "spin": "doublet", "⟨S²⟩_in_ωB97M-V": 0.75, "starts_relaxed": {"by the learned potential": 24, "by DFT, until clearly higher": 1}, "in_PBE0-D3(BJ)": {"bonds_to_the_centre": [{"ligand": "OiPr", "count": 1, "distances_Å": {"Ba–O": 2.185}, "bond_order": 0.36, "relaxed_force_constant_N_per_m": 225, "ligand's_intrinsic_charge_e": -1.0}], "centre's_charge_e": {"intrinsic": 0.99, "Bader": 0.78}, "centre's_intrinsic_spin_population": 0.98, "dipole_moment_D": 1.36, "highest_filled_level_eV": -3.21, "orbital_gap_eV": 1.79, "zero_point_energy_kJ_per_mol": 254.0, "entropy_at_298_K_J_per_mol_K": 361, "strongest_harmonic_infrared_bands_[cm⁻¹,km/mol]": [[1019, 122], [1175, 60], [1194, 263], [3115, 76], [3122, 59]], "atoms_Å": "Ba 0.000 0.000 0.000; C 1.961 2.575 2.907; C 1.826 2.742 1.402; C 1.147 4.056 1.051; O 1.124 1.669 0.852; H 2.452 1.629 3.142; H 2.546 3.386 3.348; H 0.972 2.571 3.372; H 2.841 2.761 0.972; H 1.708 4.911 1.437; H 1.061 4.161 -0.032; H 0.141 4.082 1.478"}}, {"species": "OiPr", "name": "isopropoxyl radical", "formula": "C3H7O", "smiles": "CC(C)[O]", "spin": "doublet", "⟨S²⟩_in_ωB97M-V": 0.754}], "run_times": ["search over shapes, conformers and spins, with the learned potential OrbMol-v2, 3 runs (11 to 23 atoms): 14 to 59 s each on 4 vCPUs (AMD EPYC).", "PBE0-D3(BJ) relaxations and vibrations, in the DFT code, 2 runs (12 to 23 atoms): 138 to 614 s each on 8 vCPUs (AMD EPYC).", "single points in four functionals, with PBE0's charges and bond orders, in the DFT code, 2 runs (12 to 23 atoms): 127 to 273 s each on 8 vCPUs (AMD EPYC).", "PBE0-D3(BJ) relaxations and vibrations, in the DFT code (11 atoms): 35 s on 4 vCPUs (AMD EPYC).", "single points in four functionals, with PBE0's charges and bond orders, in the DFT code (11 atoms): 49 s on 4 vCPUs (AMD EPYC).", "PBE0 single points without and with spin–orbit coupling, in the DFT code (23 atoms): 10 s on 8 vCPUs (AMD EPYC).", "CCSD(T) in a triple-zeta basis, and MP2 in a quadruple-zeta one, in the DFT code (23 atoms): 29 s on one H200.", "PBE0 single points without and with spin–orbit coupling, in the DFT code, 2 runs (11 to 12 atoms): 33 to 83 s each on 4 vCPUs (AMD EPYC).", "CCSD(T) in a triple-zeta basis, and MP2 in a quadruple-zeta one, in the DFT code (12 atoms): 572 s on 16 vCPUs (AMD EPYC).", "CCSD(T) in a triple-zeta basis, and MP2 in a quadruple-zeta one, in the DFT code (11 atoms): 95 s on 8 vCPUs (AMD EPYC).", "PBE0-D3(BJ) single points of the two unrelaxed fragments, in the DFT code (12 atoms): 17 s on 8 vCPUs (AMD EPYC)."]}